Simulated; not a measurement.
{"formula": "CsMnH3", "space_group": "P6_3/mmc", "property": "effective masses", "method": {"name": "r²SCAN without spin–orbit coupling or phonons, as the bare bands' conductivity masses, averaged over each edge's carriers at 300 K", "program": "The DFT code and BoltzTraP2 26.3.1", "known_error": "We have no test on magnets or on bands as narrow as its holes', whose masses depend strongly on the functional, and whose real carriers often hop as small polarons."}, "notes": ["A carrier's mass is the harmonic mean over directions.", "The distance to the next band is the least at one k-point, among the states within 0.1 eV of the edge.", "The masses are averaged over magnetic domains.", "Spin–orbit coupling splits a degenerate valence top, and can make the holes' density-of-states mass lighter.", "The moments are held in their order, which a real crystal may have lost at 300 K. Another order, even of nearly the same energy, can halve or double a heavy mass.", "The remaining notes are on the crystal's structure and ground state.", "r²SCAN can choose the wrong magnetic order, or give one to a crystal that really has none."], "caution": "Some of these results are doubtful; see the notes after them.", "structure": {"cell": {"a": 6.381, "c": 5.151}, "sites": [["Cs", "2c", "1/3", "2/3", 0.25], ["Mn", "2a", 0, 0, 0], ["H", "6h", 0.8712, 0.7424, 0.25]], "relaxed_in": "r²SCAN", "starting_structure": "a calculated one, made by putting other elements into a structure from the Materials Project or the Crystallography Open Database and relaxing it with the learned potential PET-OMat"}, "values": {"electron_mass_mₑ": 1.0, "electron_masses_by_direction_mₑ": {"in the ab plane": 1.4, "along c": 0.62}, "electron_density_of_states_mass_mₑ": 1.1, "effective_density_of_conduction_states_at_300_K_per_cm3": 3e+19, "distance_to_the_next_conduction_band_of_its_spin_eV": 0.34, "hole_mass_mₑ": 5.3, "hole_masses_by_direction_mₑ": {"in the ab plane": 7.3, "along c": 3.5}, "hole_density_of_states_mass_mₑ": 6.7, "effective_density_of_valence_states_at_300_K_per_cm3": 4.4e+20, "distance_to_the_next_valence_band_of_its_spin_eV": 0.0}, "ground_state": {"method": "r²SCAN", "program": "dft", "energy_above_hull_meV_per_atom": 11, "magnetic_order": "antiferromagnetic"}, "notes_on_the_results": {"notes": ["Two bands of one spin meet at the valence top, to within 5 meV.", "HSE06 puts a band edge in another valley, so the masses may differ from these.", "The gap of these bands, 1.18 eV, is well under HSE06's, 2.41, but HSE06 can overstate the gaps of such compounds, so either may be the nearer.", "The magnetic cell is twice as large as the crystal's primitive cell. That folds the bands, so the next band can be the same one, brought from another wavevector.", "The remaining notes are on the crystal's structure and ground state.", "Against the structure on which the magnetic orders were first compared, the lowest one's relaxation strains the crystal by up to 2.8% and shifts atoms by up to 0.06 Å.", "Without a U, the gap in r²SCAN of a compound with moments on an open d shell can be several times too narrow."]}, "run_times": {"this_property": ["r²SCAN single point with band energies, 6 runs (20 atoms, 108 k-points, spin-polarised): from 14 s (bands at 36 k-points) to 35 s (bands at 320 k-points) on 16 vCPUs (AMD EPYC), summing to 2.4 min.", "BoltzTraP2, band interpolation and Boltzmann transport (20 atoms, 12 bands, 476 irreducible k-points): 12 s on 4 vCPUs (AMD EPYC).", "Together these used 39 vCPU-minutes."]}}